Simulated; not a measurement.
{"formula": "KTbS2", "space_group": "R-3m", "property": "point defect", "of": {"defect": "S vacancy"}, "method": {"name": "HSE06 supercell at one k-point, with the atoms held where r²SCAN+rVV10 left them after a search in PBEsol, and corrected for its size", "program": "VASP 6.6.1, with our DFT code for the band gap and the permittivities, and pydefect 0.10.1 for the correction", "known_error": "Seven anion vacancies' levels were 0.5 eV from measured ones on average."}, "notes": ["Charges from +2 to 0 were calculated, in a supercell of 48 atoms whose images lie 11.1 Å apart. There, at one mean-value k-point, away from Γ, VASP relaxed six defect structures with PBEsol, and then, with r²SCAN+rVV10, the best at each charge that the defect held. A relaxation stops, often at its first step in the second functional, once it is predicted to gain under 4 meV more in the first or 8 meV in the second, and that gain is counted. One that runs out of steps may have up to 50 meV left. The size correction (after Kumagai and Oba) uses a static permittivity of 7.0 to 13.4 by axis.", "The remaining notes are on the crystal's structure and ground state.", "Tb is calculated as trivalent, with its 4f electrons held in the core, so their moment and levels are left out. Its PAW file is pslibrary's, regenerated with an added f projector that was set by agreement with VASP.", "The gap in r²SCAN+rVV10 is usually too narrow, but the 4f levels that are left out, above all Pr's and Tb's, can really lie inside a wide gap, and make the real one narrower still."], "caution": "Some of these results are doubtful; see the notes after them.", "values": {"host_band_gap_eV": 3.2, "stable_charges": [2, 1, 0], "further_charges_may_be_stable": true, "transition_levels": [{"charges": "+2/+1", "above_valence_band_eV": 2.0, "below_conduction_band_eV": 1.2}, {"charges": "+1/0", "above_valence_band_eV": 2.86, "below_conduction_band_eV": 0.34}]}, "structure": {"cell": {"a": 4.037, "c": 21.801}, "sites": [["K", "3a", 0, 0, 0], ["Tb", "3b", 0, 0, 0.5], ["S", "6c", 0, 0, 0.2351]], "relaxed_in": "r²SCAN+rVV10", "starting_structure": "a measured one from the Crystallography Open Database"}, "ground_state": {"method": "r²SCAN+rVV10", "program": "our DFT code", "energy_above_hull_meV_per_atom": 0, "magnetic_order_without_4f_moments": "none"}, "notes_on_the_results": {"notes": ["VASP then ran HSE06 on three of the defect's structures and on the perfect cell, with the atoms held. Those are the states that were stable in r²SCAN or might become so, and the hybrid hasn't tested any other charge. The valence-band top is the perfect cell's highest level, moved by r²SCAN's step from its k-point to the true top, and the gap of 3.2 eV is HSE06's by our DFT code. The 4f electrons of Tb are held in the core, so any band edge, level or trapping that they would bring is left out.", "As the Fermi level rises through the gap, the defect's charge goes from +2 to +1, then 0. (+2/+1) lies 2.00 eV above the valence-band top and 1.20 eV below the conduction-band bottom. (+1/0) lies 2.86 eV above the valence-band top and 0.34 eV below the conduction-band bottom. No negative state was found to be stable in the gap.", "Counting from the valence-band top, the study from r²SCAN+rVV10's energies, in the same gap, has (+2/+1) at 1.81 eV; (+1/0) at 2.80 eV.", "At a charge of +2, its 3 nearest Tb (at first 2.77 Å away) move about 0.3 Å outwards, and its 3 nearest K (at first 3.17 Å away) move about 0.1 Å outwards. At a charge of +1, with one unpaired electron and 68% of the atoms' spin on three Tb, its 3 nearest Tb (at first 2.77 Å away) move about 0.1 Å outwards, and its 3 nearest K (at first 3.17 Å away) move by under 0.05 Å on average. At a charge of 0, its 3 nearest Tb (at first 2.77 Å away) move by under 0.05 Å on average, and its 3 nearest K (at first 3.17 Å away) move about 0.05 Å inwards.", "No run was made at a negative charge, since the search stops where PBEsol shows no level of the defect's own for more electrons, so such a state isn't ruled out.", "HSE06 often makes so wide a gap too narrow, by a few tenths of an eV or, in the widest, by over 2 eV, so levels may lie further from one edge or both than is given, and one just inside the true gap may be missed."]}, "run_times": {"this_property": ["Our DFT code, r²SCAN single point, 2 runs (4 atoms): 6 s (108 k-points) and 8 s (400 k-points) on 4 vCPUs (AMD EPYC).", "Our DFT code, r²SCAN single point with band energies, 3 runs (4 atoms): from 5 s (108 k-points, bands at 8 k-points) to 7 s (196 k-points, bands at 4 k-points) on 4 vCPUs (AMD EPYC), summing to 19 s.", "Our DFT code, HSE06 single point (4 atoms, 108 k-points): 12 s on 16 vCPUs (AMD EPYC).", "Our DFT code, r²SCAN DFPT Γ-point phonons, permittivity and Born charges with their ground state (4 atoms, 108 k-points, 256-point k-mesh for the field's response in a reduced basis, 400-point k-mesh for the sum of the electric susceptibility): 2.7 min on 4 vCPUs (AMD EPYC).", "pydefect, finite-size charge corrections, 8 runs: 2 to 4 s each on 4 vCPUs, summing to 19 s.", "Its runs, timed or not, include those on the perfect crystal, and the semilocal search for the defect's structures."]}}